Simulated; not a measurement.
{"formula": "Mg5TeSe4", "space_group": "I-4m2", "property": "barrier to an ion's migration", "of": {"ion": "Mg", "charge": 2, "mechanism": "interstitial", "path": "the easiest"}, "method": {"name": "r²SCAN+rVV10 in a supercell, on paths from nudged elastic bands in the learned potential PET-MAD", "program": "The DFT code, with UPET 0.3.1 and ASE 3.30 for the paths", "known_error": "For insulators' own interstitials we have compared only four barriers with measurements, and plain r²SCAN was 0.2 to 0.4 eV too low for F in three fluorites, and 0.06 for Ag in AgBr."}, "notes": ["The barrier is the least energy, above the lowest form of one isolated interstitial, at which the hops that were found join into an endless path. The energy to make the interstitial, its binding to other defects, and zero-point motion are left out.", "The supercell has 90 atoms and repeats every 12.8 Å, with the crystal's lattice held. The interstitial is made by adding Mg²⁺, against a uniform background charge, so no polaron goes with it.", "The potential's own figures, the hops' lengths, the neighbours at the saddle and the size corrections come from structures that the learned potential PET-MAD relaxed and DFT didn't. The potential was trained on r²SCAN, and has no notion of charge.", "Each energy has its own size correction, for the strain between the defect and its periodic copies, which the potential finds in a cell of 180 atoms.", "The search follows a limited number of forms and hops, and can miss a lower path.", "Fixed settings of the search for hops, unless a run says otherwise: BFGS relaxes the defect's forms to 0.015 eV/Å or for 150 steps, whichever comes first. Each hop is first relaxed halfway along, in up to 5 of the roomiest ways past the atoms in between. Only hops that may bear on a barrier, and a few more, get a band, by one of those ways. Another way gets one only if its middle lies below that band's top, so a lower way can be missed. A band starts with 5 to 9 images between its ends, and has springs of 1 eV/Å² and the improved tangent. FIRE moves it to 0.3 eV/Å or for 25 steps, and then, with its top image climbing and looser limits for the others, to 0.04 eV/Å or for 80 steps. A band that passes a resting place is split there. A top image that hasn't settled is then moved on its own, by BFGS. A hop is given up if its ends relax to other places, if over 0.12 eV/Å is left on its top image, or if an atom jumps over 2.2 Å between images. In a larger cell BFGS relaxes each form and saddle to 0.01 eV/Å or for 110 steps, with a saddle kept from moving along its unstable mode, or along its band if none is found. It counts as lost there if its fastest atom's distance to one of its 4 nearest neighbours changes by over 0.3 Å. Any band still running 120 minutes into the search is stopped, and so is any relaxation at 180 minutes.", "Fixed settings of the denser bands in PET-MAD: up to 12 hops that still have no saddle, and may decide the easiest path or the barrier that was asked for, get such bands from two starts, and keep the lower. Those have 7 to 35 images between their ends, whatever number the run has set, and springs of 5 eV/Å². FIRE moves them whole for up to 250 steps, and only then do their top images climb, by BFGS. They are given up 220 minutes into the search, and in this potential the search's other two limits on time are 180 minutes longer than usual.", "Fixed settings of DFT's correction of a hop: it takes up to 10 quasi-Newton steps, which start from the potential's force constants and move no atom over 0.2 Å. They end once the next is predicted to change the energy by under 0.02 eV, or 0.06 after the last that is allowed, and that change is added. A saddle whose first forces reach 0.15 eV/Å (rms) is also tested by a step off it, if any step is left.", "The values leave out spin–orbit coupling.", "The remaining notes are on the crystal's structure and ground state.", "The gap in r²SCAN+rVV10 is typically 20 to 30% too narrow, by our tests."], "caution": "Some of these results are doubtful; see the notes after them.", "structure": {"cell": {"a": 4.274, "c": 29.988}, "sites": [["Mg", "2a", 0, 0, 0], ["Mg", "4e", 0, 0, 0.1925], ["Mg", "4e", 0, 0, 0.4041], ["Te", "2c", 0, 0.5, 0.25], ["Se", "4f", 0, 0.5, 0.048], ["Se", "4f", 0, 0.5, 0.6441]], "relaxed_in": "r²SCAN+rVV10", "starting_structure": "a calculated one, made by putting other elements into a structure from the Materials Project or the Crystallography Open Database and relaxing it with the learned potential PET-OMat"}, "values": {"barrier_eV": 0.23, "path_crosses_the_crystal": "in the ab plane", "hops_calculated_in_DFT": [{"between": "form A and form A", "atoms_move_in_step": false, "atoms_move_by_Å": [2.75, 2.75], "saddle_above_the_lowest_form_eV": 0.23}], "energy_above_the_lowest_form_eV": {"form A": 0.0, "form B": 0.1}, "neighbours_of_the_ion_that_moves_fastest_at_the_saddle": {"at_the_limiting_saddle": "1 Se at 2.45 Å and 2 Te at 2.75 Å", "nearest_other_atom_there": "Mg at 3.19 Å", "nearest_Se_there_had_they_not_moved": "2.25 Å", "nearest_Se_when_it_is_on_its_lattice_site": "2 at 2.58 Å"}, "size_correction_in_the_barrier_eV": -0.08, "by_the_learned_potential_alone": {"barrier_eV": 0.24, "energies_along_the_limiting_hop_without_size_correction_eV": [0.0, 0.16, 0.33, 0.3, 0.27, 0.3, 0.32, 0.14, 0.0]}}, "ground_state": {"method": "r²SCAN+rVV10", "program": "dft", "energy_above_hull_meV_per_atom": 30, "magnetic_order": "none"}, "notes_on_the_results": {"notes": ["As the potential relaxes it, without DFT, the interstitial can rest in several forms. Form A is at (0.50, 0.00, 0.25), with 4 Te at 2.95 Å, 2 Se at 2.98 Å and 4 Mg at 3.04 Å. Form B, which is 0.05 eV higher, is at (0.00, 0.00, 0.30), with 2 Se at 2.56 Å and 2 Te at 2.70 Å. Form C, which is 0.16 eV higher, is at (0.50, 0.50, 0.40), with 4 Se at 2.53 Å and 6 Mg at 3.17 to 3.21 Å. Form D, which is 0.19 eV higher, is at (0.00, 0.00, 0.50), with 4 Se at 2.53 Å and 6 Mg at 3.15 to 3.22 Å.", "For the lowest interstitial, the limiting saddle and the other form, DFT's energy is that of a structure which the potential relaxed and DFT didn't, since DFT's forces on it were already small.", "In the potential, and before any correction for the cell's size, the limiting hop has a resting place on the way, 0.06 eV below the saddle.", "On the potential's interstitial and saddle, r²SCAN+rVV10 found forces of 0.03 eV/Å (rms), for which the change from relaxing, under 0.02 eV, was only estimated.", "Of 40 candidate hops, the potential has a finished band for 27. The search dropped 4 of the 40 beforehand, for lying over about 5 eV halfway or for sliding to another resting place. With no correction for the cell's size, it has the limiting hop's top at 0.33 eV. The lowest hops that this calculation left to the potential are one from form B to form B, in which 2 atoms move together, by 3.02 and 3.02 Å, with its top at 0.66 eV; one from form A to form B, in which 2 atoms move, but not in step, by 3.02 and 2.75 Å, at 0.67 eV; one from form B to form B, in which 2 atoms move together, by 3.03 and 3.02 Å, at 0.68 eV. Those with no finished band include one from form A to form C, in which 2 atoms move, by 5.08 and 2.88 Å, whose roughly relaxed middle lies at 0.74 eV.", "Joining hops into one network in all three directions takes 1.11 eV, by a calculation that rests partly on structures which only the potential relaxed.", "In the supercell the potential has 0.33 eV for the saddle that limits its own easiest path, and on the same structures, with no atom moved, a second potential, PET-OMat, has 0.29 eV."]}, "run_times": {"this_property": ["The learned potential PET-MAD, relaxations and nudged elastic bands for an interstitial's hops, then single points of the smaller cell in PET-OMat (91 atoms, at least 27 paths, minima and saddles relaxed again with 181 atoms): 60 min on 16 vCPUs (AMD EPYC).", "The learned potential PET-MAD, finite-difference Hessian to precondition DFT's steps, 3 runs (91 atoms): 65 to 66 s each on 4 vCPUs (AMD EPYC), summing to 3.3 min.", "r²SCAN+rVV10 single point, 3 runs (91 atoms, 1 k-point, charged cell): 15 to 24 s each on 16 vCPUs, summing to 59 s.", "Together these used 16 vCPU-hours."]}}